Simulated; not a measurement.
{"formula": "Mn3Rh2Se8", "space_group": "C2/m", "property": "altermagnetism and spin splitting", "method": {"name": "r²SCAN", "program": "dft", "known_error": "Its classing of a given order agreed with a second analysis for all 137 antiferromagnets in our tests, so it is as sure as the calculated order and structure."}, "notes": ["The remaining notes are on the crystal's structure and ground state.", "r²SCAN can choose the wrong magnetic order, or give one to a crystal that really has none."], "caution": "The crystal's structure or ground state is in some doubt; see the notes after the results.", "values": {"is_altermagnet": false, "largest_spin_moment_within_a_sphere_μB": 4.32}, "structure": {"cell": {"a": 12.614, "b": 7.272, "c": 6.535, "beta": 109.35}, "sites": [["Mn", "2a", 0, 0, 0], ["Mn", "4h", 0, 0.2515, 0.5], ["Rh", "4i", 0.2512, 0, 0.5118], ["Se", "4i", 0.118, 0, 0.728], ["Se", "4i", 0.3775, 0, 0.2857], ["Se", "8j", 0.1284, 0.2403, 0.2819]], "relaxed_in": "r²SCAN", "starting_structure": "a calculated one from the Alexandria database"}, "ground_state": {"method": "r²SCAN", "program": "dft", "energy_above_hull_meV_per_atom": 73, "magnetic_order": "antiferromagnetic"}, "notes_on_the_results": {"notes": ["In the calculated order, spins are parallel out to 3.74 Å, and opposed in all of the Mn2–Mn2 pairs at 6.31 Å and in all of the Mn1–Mn2 pairs at 6.33 Å. An element's sites are numbered as they come in the structure. The real crystal's pattern can be another.", "It isn't an altermagnet, since a translation takes one spin's atoms to the other's, which makes the two spins' bands the same at every k-point. None of the orders that were searched is one.", "The remaining notes are on the crystal's structure and ground state.", "Without a U, the gap in r²SCAN of a compound with moments on an open d shell can be several times too narrow."]}}